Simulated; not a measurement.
{"series": "Capture at the (+1/0) level of H_i in crystalline InGaZnO₄, with Ga and Zn ordered in rows, alone and with a neighbouring defect", "what_changes": "the neighbour", "about": "These values are gathered from the members' own records, and the series may have further members that aren't given here. A pair of members is compared in the methods that have both. The methods disagree on it if two put it in opposite orders, each by more than any stated margin, and it's otherwise too close to tell if one is within that margin. Signs are counted likewise. A percentage is null where the mean size is within the margin. Agreement between methods doesn't show that they're right.", "quantities": [{"quantity": "the level above the valence band, in eV", "methods_and_checks": ["DFT, in supercells of 120 to 224 sites, with the screened hybrid HSE06, r²SCAN with 1/ε∞ of exact exchange (DD-r²SCAN), the middle-range hybrid HISS and plain r²SCAN. Each has its own band edges and its own curves, along the line between the two charges' minima. A small v is a vacancy. HSE06's levels passed their lab check, missing 55 measured ones, mostly in Si, Ge and GaN, by 0.13 eV on average (10% of the gap), while HISS's and r²SCAN's failed it. HSE06's differences within a host missed by 0.14 eV, nearly their own mean size, its only three in oxides were about 0.4 eV too shallow, and no gate oxide or silicon nitride was checked."], "members": [{"member": "v_Ga–H_i", "note": "0 is never the stable charge. Its own record has further notes.", "HSE06": 1.43, "DD-r²SCAN": 2.0, "HISS": 1.95, "r²SCAN": 0.48}, {"member": "v_In–H_i", "note": "It lies on site 2 of In's 2 kinds (6 O at a mean 2.19 Å in the crystal). 0 is never the stable charge.", "HSE06": 1.45, "DD-r²SCAN": 2.03, "HISS": 1.99, "r²SCAN": 0.46}, {"member": "Li_Zn–H_i", "HSE06": 0.17, "HISS": 0.67}, {"member": "F_i–H_i", "note": "Its own record has further notes. It's outside the gap in r²SCAN. The search for starts, in HSE06 or r²SCAN, met a state well under its own lowest F_i–H_i(+1), at this charge or another, in which the host had rearranged further or another defect had formed. That state wasn't taken as a start.", "HSE06": 0.58, "DD-r²SCAN": 1.16, "HISS": 1.02, "r²SCAN": -0.16}, {"member": "Zn_Ga–H_i", "DD-r²SCAN": 0.76, "HISS": 0.64}]}, {"quantity": "the mean of the two charges' relaxation energies, in eV", "methods_and_checks": ["DFT, in supercells of 120 to 224 sites, with the screened hybrid HSE06, r²SCAN with 1/ε∞ of exact exchange (DD-r²SCAN), the middle-range hybrid HISS and plain r²SCAN. Each has its own band edges and its own curves, along the line between the two charges' minima. A small v is a vacancy. These missed their lab check: 20 in HSE06, mostly in GaN, were too large by 0.17 eV on average (53% of their mean), as an offset and not a factor, though changes within a host were good to 28%."], "members": [{"member": "v_Ga–H_i", "note": "0 is never the stable charge. Its own record has further notes. r²SCAN's rests on an extended curve.", "HSE06": 1.37, "DD-r²SCAN": 1.49, "HISS": 1.61, "r²SCAN": 0.93}, {"member": "v_In–H_i", "note": "It lies on site 2 of In's 2 kinds (6 O at a mean 2.19 Å in the crystal). 0 is never the stable charge. r²SCAN's rests on an extended curve.", "HSE06": 1.48, "DD-r²SCAN": 1.57, "HISS": 1.66, "r²SCAN": 1.25}, {"member": "Li_Zn–H_i", "note": "HSE06's, DD-r²SCAN's and HISS's rest on an extended curve.", "DD-r²SCAN": 1.17, "HISS": 1.28}, {"member": "F_i–H_i", "note": "Its own record has further notes. HSE06's and r²SCAN's rest on an extended curve.", "HSE06": 1.29, "DD-r²SCAN": 1.33, "HISS": 1.4}, {"member": "Zn_Ga–H_i", "note": "HSE06's, DD-r²SCAN's and HISS's rest on an extended curve.", "HSE06": 0.87, "DD-r²SCAN": 1.08, "HISS": 1.22}]}, {"quantity": "the classical barrier to capturing an electron, in eV, where the level is in the gap and the curves give one under 2.5", "methods_and_checks": ["DFT, in supercells of 120 to 224 sites, with the screened hybrid HSE06, r²SCAN with 1/ε∞ of exact exchange (DD-r²SCAN), the middle-range hybrid HISS and plain r²SCAN. Each has its own band edges and its own curves, along the line between the two charges' minima. A small v is a vacancy. These missed their lab check: half of 16 in HSE06 were 0.12 to 2.3 eV where the measured activation energy is under 0.09, so a high one doesn't show that the real capture is slow."], "members": [{"member": "v_Ga–H_i", "note": "0 is never the stable charge. Its own record has further notes. r²SCAN's rests on an extended curve.", "HSE06": 0.0, "DD-r²SCAN": 0.04, "HISS": 0.03, "r²SCAN": 0.0}, {"member": "v_In–H_i", "note": "It lies on site 2 of In's 2 kinds (6 O at a mean 2.19 Å in the crystal). 0 is never the stable charge.", "HSE06": 0.0, "DD-r²SCAN": 0.03, "HISS": 0.02, "r²SCAN": 0.0}, {"member": "Li_Zn–H_i"}, {"member": "F_i–H_i", "note": "Its own record has further notes."}, {"member": "Zn_Ga–H_i"}]}, {"quantity": "the classical barrier to capturing a hole, in eV, where the level is in the gap and the curves give one under 2.5", "methods_and_checks": ["DFT, in supercells of 120 to 224 sites, with the screened hybrid HSE06, r²SCAN with 1/ε∞ of exact exchange (DD-r²SCAN), the middle-range hybrid HISS and plain r²SCAN. Each has its own band edges and its own curves, along the line between the two charges' minima. A small v is a vacancy. These missed their lab check: half of 16 in HSE06 were 0.12 to 2.3 eV where the measured activation energy is under 0.09, so a high one doesn't show that the real capture is slow."], "members": [{"member": "v_Ga–H_i", "note": "0 is never the stable charge. Its own record has further notes. HSE06's, HISS's and r²SCAN's rest on an extended curve.", "HSE06": 0.0, "HISS": 0.04, "r²SCAN": 0.02}, {"member": "v_In–H_i", "note": "It lies on site 2 of In's 2 kinds (6 O at a mean 2.19 Å in the crystal). 0 is never the stable charge. DD-r²SCAN's, HISS's and r²SCAN's rest on an extended curve.", "HSE06": 0.0, "DD-r²SCAN": 0.05, "HISS": 0.02}, {"member": "Li_Zn–H_i", "note": "HSE06's, DD-r²SCAN's and HISS's rest on an extended curve.", "DD-r²SCAN": 0.02, "HISS": 0.06}, {"member": "F_i–H_i", "note": "Its own record has further notes. HSE06's rests on an extended curve.", "HSE06": 0.08, "DD-r²SCAN": 0.0, "HISS": 0.02}, {"member": "Zn_Ga–H_i", "note": "HSE06's, DD-r²SCAN's and HISS's rest on an extended curve.", "DD-r²SCAN": 0.01, "HISS": 0.06}]}]}